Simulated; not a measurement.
{"formula": "La8FeAg2", "space_group": "C2/m", "property": "altermagnetism and spin splitting", "method": {"name": "r²SCAN", "program": "dft", "known_error": "Its classing of a given order agreed with a second analysis for all 137 antiferromagnets in our tests, so it is as sure as the calculated order and structure."}, "notes": ["These values belong to the calculated collinear order, which may well not be the real one, and another order would have others.", "The remaining notes are on the crystal's structure and ground state.", "r²SCAN puts the magnetic metals Cr, Fe and Co too low in energy beside many of their compounds, so one that has been made can seem unstable, most of all where that element is among its competing phases.", "r²SCAN can give a metal moments that are too large, or that the real one lacks, and can choose the wrong order."], "caution": "The crystal's structure or ground state is in some doubt; see the notes after the results.", "values": {"is_altermagnet": false, "largest_spin_moment_within_a_sphere_μB": 2.77}, "structure": {"cell": {"a": 18.989, "b": 5.336, "c": 7.143, "beta": 108.41}, "sites": [["La", "4i", 0.0883, 0, 0.4634], ["La", "4i", 0.1657, 0, 0.9989], ["La", "4i", 0.3009, 0, 0.6762], ["La", "4i", 0.4797, 0, 0.2051], ["Fe", "2a", 0, 0, 0], ["Ag", "4i", 0.3264, 0, 0.2685]], "relaxed_in": "r²SCAN", "starting_structure": "a guess, made by putting other elements into a known structure and scaling its cell"}, "ground_state": {"method": "r²SCAN", "program": "dft", "energy_above_hull_meV_per_atom": 68, "magnetic_order": "antiferromagnetic"}, "notes_on_the_results": {"notes": ["In the calculated order, spins are parallel out to 8.92 Å, and opposed in all of the Fe–Fe pairs at 9.86 Å and in all at 10.27 Å. The real crystal's pattern can be another.", "It isn't an altermagnet, since a translation takes one spin's atoms to the other's, which makes the two spins' bands the same at every k-point. None of the orders that were searched is one.", "The remaining notes are on the crystal's structure and ground state.", "Against the structure on which the magnetic orders were first compared, the lowest one's relaxation strains the crystal by up to 1.8% and shifts atoms by up to 0.06 Å."]}}